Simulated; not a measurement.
{"formula": "BeI2", "space_group": "Ibam", "property": "point defect", "of": {"defect": "Te on I's site"}, "method": {"name": "r²SCAN+rVV10 supercell at one k-point, searched from several starting structures in PBEsol, corrected for its size, and set against HSE06's band edges", "program": "VASP 6.6.1, with our DFT code for the band edges and the permittivity, and pydefect 0.10.1 for the correction", "known_error": "Twenty-four acceptors' levels were 0.26 eV from measured ones on average, and mostly too deep; formation energies were 0.5 eV off for Schottky and Frenkel pairs, nearly all in halides, and a like calculation of neutral oxygen vacancies was 0.8 eV off."}, "notes": ["Charges from +1 to −1 were calculated, in a supercell of 48 atoms whose images lie 12.0 Å apart. There, at one mean-value k-point, away from Γ, VASP relaxed ten defect structures with PBEsol, and then, with r²SCAN+rVV10, the best at each charge that the defect held. A relaxation stops, often at its first step in the second functional, once it is predicted to gain under 4 meV more in the first or 8 meV in the second, and that gain is counted. One that runs out of steps may have up to 50 meV left. The size correction (after Kumagai and Oba) uses a static permittivity of 4.0 to 6.1 by axis.", "The remaining notes are on the crystal's structure and ground state.", "A real form can lie above another if it is made at high pressure or temperature. DFT can also misrank two forms, as r²SCAN puts rutile above anatase, and hcp Co above bcc.", "The gap of a halide in r²SCAN+rVV10 is typically 25 to 35% too narrow, by our tests.", "With spin–orbit coupling a gap in r²SCAN+rVV10 is usually too narrow, so it needn't be nearer the real one than the gap without."], "caution": "Some of these results are doubtful; see the notes after them.", "values": {"host_band_gap_eV": 4.78, "stable_charges": [1, 0, -1], "transition_levels": [{"charges": "+1/0", "above_valence_band_eV": 0.73, "below_conduction_band_eV": 4.05}, {"charges": "0/-1", "above_valence_band_eV": 2.17, "below_conduction_band_eV": 2.61}], "formation_energy_with_fermi_level_at_valence_band_top_eV": {"+1": 0.77, "0": 1.5, "-1": 3.67}, "formation_energy_with_fermi_level_in_mid_gap_eV": 1.28, "growth_for_these_energies": {"chemical_potentials_from_elements_at_0_K_eV": {"Te": -0.92, "I": -0.96}, "in_equilibrium_with": ["elemental Be", "solid BeTe from the Materials Project"]}, "unpaired_electrons": {"+1": 0, "0": 1, "-1": 0}, "capture_of_a_carrier": {"charge_before": 0, "captures": "electron", "zero_phonon_line_eV": 2.61, "relaxation_energy_eV": 0.43, "mean_phonon_energy_meV": 43, "huang_rhys_factor": null, "classical_barrier_to_nonradiative_capture_eV": 2.79, "emission_peak_if_radiative_eV": 2.18, "emission_width_at_300_K_eV": 0.39}}, "structure": {"cell": {"a": 5.985, "b": 11.329, "c": 6.01}, "sites": [["Be", "4a", 0, 0, 0.25], ["I", "8j", 0.224, 0.1186, 0]], "relaxed_in": "r²SCAN+rVV10", "starting_structure": "a measured one from the Crystallography Open Database"}, "ground_state": {"method": "r²SCAN+rVV10", "program": "our DFT code", "energy_above_hull_meV_per_atom": 13, "magnetic_order": "none"}, "notes_on_the_results": {"notes": ["Aligned by the mean electrostatic potential, HSE06's valence-band top lies 0.38 eV below r²SCAN+rVV10's, and its conduction-band bottom 0.19 eV above r²SCAN+rVV10's, whose gap is 4.21 eV with the supercell's settings. These values leave out spin–orbit coupling, which narrows the ground state's gap by 0.34 eV. Unless it is said below, a deep level stays put while those edges move, so its depth changes by that edge's shift.", "At a charge of −1, it has 2 Be at 2.31 Å, where I had 2 Be at 2.42 Å. At a charge of 0, with one unpaired electron and 73% of the atoms' spin on one Te, it has 2 Be at 2.42 Å, where I had 2 Be at 2.42 Å. At a charge of +1, it has 2 Be at 2.51 Å and 1 I at 2.80 Å, where I had 2 Be at 2.42 Å, and lies 0.6 Å off the site, and one I atom has moved 0.9 Å towards the defect's site.", "By these energies the crystal can't form from I₂ at 1000 K and 1 bar (−1.06 eV for I), so the growth that needs the least of that gas is taken, whether or not it is the best.", "At a charge of 0 the defect can capture an electron from the conduction-band bottom, which frees 2.61 eV. The atoms then move, by 7.3 amu^½ Å in mass-weighted distance, and give 0.43 eV to phonons, so the emission peaks at 2.18 eV. Of that relaxation, 0.10 eV is the correction for the cell's size, mostly for the ions' polarisation beyond it. The motion and its forces are only those within the cell. By the forces that set off that motion, the phonons' mean energy is 43 meV, and so the Huang–Rhys factor is 10. That makes the band 0.32 eV wide at half its height in the cold, and 0.39 eV at 300 K. The two states' parabolas cross 2.8 eV up, which is the classical barrier to capture without light. Any error in HSE06's gap passes into these energies. Stiff modes rule the phonons' mean energy, and far softer ones the atoms' motion, so that Huang–Rhys factor can't be trusted. In our tests in GaN, this method's emission peaks were 0.15 to 0.9 eV too low.", "With the Fermi level less than 1.11 eV below the conduction-band bottom its energy is below zero, so it would form until it had pushed the Fermi level back.", "Only the nearest neighbours are listed, so longer bonds may be left out. HSE06 often makes so wide a gap too narrow, by a few tenths of an eV or, in the widest, by over 2 eV, so levels may lie further from one edge or both than is given, and one just inside the true gap may be missed. The edges' error also passes into the formation energies of charged states, and of those with a shallow or localised carrier.", "The remaining notes are on the crystal's structure and ground state.", "The crystal lies 13 meV per atom above another structure of this formula, a measured one (COD 1526855) in space group I4_1/acd."]}, "run_times": {"this_property": ["Our DFT code, r²SCAN single point, 2 runs (6 atoms): 6 s (48 k-points) and 10 s (200 k-points) on 4 vCPUs (AMD EPYC).", "Our DFT code, r²SCAN single point with band energies, 3 runs (6 atoms, 48 k-points): from 6 s (bands at 11 k-points) to 11 s (bands at 77 k-points) on 4 vCPUs (AMD EPYC), summing to 24 s.", "Our DFT code, HSE06 single point with band energies (6 atoms, 32 k-points, bands at 4 k-points): 47 s on 16 vCPUs (Intel Xeon).", "Our DFT code, r²SCAN single point with band energies (6 atoms, 5×5×5 k-mesh, bands at 4 k-points): 6 s on 4 vCPUs (Intel Xeon).", "Our DFT code, r²SCAN DFPT Γ-point phonons, permittivity and Born charges with their ground state (6 atoms, 48 k-points, further k-points of its own for the field's response): 17 s on 16 vCPUs (Intel Xeon).", "pydefect, finite-size charge corrections, 11 runs: 1 to 3 s each on 4 vCPUs (AMD EPYC), summing to 21 s.", "Its runs, timed or not, include those on the perfect crystal, and any on an element, but not those behind its hull of competing phases."]}}